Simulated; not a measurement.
{"formula": "C4H7InO5", "space_group": "Cmcm", "property": "Bader charges", "method": {"name": "r²SCAN+rVV10, with Bader's analysis of the density", "program": "our DFT code", "known_error": "In our tests on over 100 crystals, our DFT code's and VASP's mean charges of an element differed by 0.01 e in the median, and by about 0.3 e at most, in perchlorates, where our DFT code's match a calculation with all the electrons."}, "notes": ["Sites are numbered by element in the order of the structure's list, and are given only where an element's atoms differ by 0.05 e or more.", "A Bader charge is not an oxidation state: in a salt it's usually smaller, and in an alloy it also counts how the atoms share the space.", "Our own script averages the atoms' charges, and gives any maximum of the density on a bond between two like atoms of a non-metal or metalloid to those atoms.", "The remaining notes are on the crystal's structure and ground state.", "The gap in r²SCAN+rVV10 is typically 20 to 30% too narrow, by our tests."], "structure": {"cell": {"a": 14.525, "b": 6.527, "c": 7.29}, "sites": [["In", "4a", 0, 0, 0], ["H", "4c", 0, 0.3067, 0.25], ["H", "8g", 0.1811, 0.4272, 0.25], ["H", "16h", 0.2542, 0.4045, 0.6272], ["C", "8g", 0.1355, 0.7337, 0.25], ["C", "8g", 0.2122, 0.5799, 0.25], ["O", "4c", 0, 0.1596, 0.25], ["O", "16h", 0.1056, 0.2088, 0.5955]], "relaxed_in": "r²SCAN+rVV10", "starting_structure": "a measured one from the Crystallography Open Database"}, "values": {"mean_charges_e": {"In": 2.1, "H": 0.14, "C": 0.83, "O": -1.27}, "charges_of_unlike_sites_e": {"H1": 0.59, "H2": 0.07, "H3": 0.06, "C1": 1.7, "C2": -0.04}, "mean_basin_volumes_Å3": {"In": 11.5, "H": 5.9, "C": 7.5, "O": 16.9}}, "ground_state": {"method": "r²SCAN+rVV10", "program": "our DFT code", "energy_above_hull_meV_per_atom": 113, "magnetic_order": "none"}, "notes_on_the_results": {"notes": ["The basins leave out 3% of the cell, where the density is under 0.001 electrons per bohr³."]}, "run_times": {"this_property": ["Our DFT code, r²SCAN+rVV10 single point with Bader charges (34 atoms, 120 k-points): 11 s on 16 vCPUs (AMD EPYC)."]}}